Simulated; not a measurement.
{"formula": "RhIrIn2", "space_group": "Pmmm", "property": "Mössbauer parameters", "of": {"nucleus": "193Ir"}, "method": {"name": "r²SCAN", "program": "dft", "known_error": "These runs use's own PAW data, which differ from the ground state's."}, "notes": ["Spin–orbit coupling is left out, which can move the gradients at and beside Ir and In. In our tests it moved some heavy elements' by next to nothing, and Bi's in Bi₂Se₃ by over half."], "values": {"sites": {"Ir": {"isomer_shift_mm_per_s": -1.48, "quadrupole_splitting_mm_per_s": 1.51, "Vzz_1e21_V_per_m2": 9.79, "asymmetry": 0.02, "Vzz_axis": "along b"}}}, "structure": {"cell": {"a": 3.105, "b": 3.441, "c": 6.216}, "sites": [["Rh", "1a", 0, 0, 0], ["Ir", "1c", 0, 0, 0.5], ["In", "2t", 0.5, 0.5, 0.2484]], "relaxed_in": "r²SCAN", "starting_structure": "a calculated one from the Alexandria database"}, "ground_state": {"method": "r²SCAN", "program": "dft", "energy_above_hull_meV_per_atom": 47, "magnetic_order": "none"}, "notes_on_the_results": {"notes": ["The parameters are for atoms at rest. Velocities are for the γ ray of 73 keV. The splitting has the sign of eQVzz, for the ground level's tabulated quadrupole moment Q of +751 mb (Stone, IAEA, INDC(NDS)-0833, 2021).", "By Löwdin's projections in the DFT code, Ir's d orbitals hold 8.26 electrons, and dxy + dx²−y² − (dxz + dyz)/2 − dz² is −0.06, with z along the axis of Vzz. These counts move charge from anions to cations, so they compare only between sites with like neighbours, and to about 0.03 electron. A positive imbalance makes Vzz more positive, but uneven p orbitals, which aren't counted, often outweigh it.", "The isomer shift is against Ir metal, from the density at the nucleus by a straight line that is fitted to the measured shifts of 7 sites. So few sites make the known error itself unsure, and five of them are complex ions, which we calculated in salts of our own choice."]}, "run_times": {"this_property": ["r²SCAN single point with electric field gradients (4 atoms, 14,872 k-points): 88 s on 4 vCPUs (Intel Xeon).", "r²SCAN single point with electric field gradients on a coarser k-mesh as a check (4 atoms, 5,814 k-points): 36 s on 4 vCPUs (Intel Xeon).", "r²SCAN single point (4 atoms, 3,168 k-points): 35 s on 4 vCPUs (Intel Xeon).", "Together these used 11 vCPU-minutes."]}}